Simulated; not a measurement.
{"material": "amorphous SiO₂/largely crystalline HfO₂ with an oxide layer of 75% Th and 25% Al", "family": "dipole layers between amorphous silica and largely crystalline hafnia", "design": {"dopant": "Th", "codopant": "Al", "share": 25}, "added_cations_1e14_per_cm2": {"Al": 1.81, "Th": 5.44}, "method": "Learned potentials made this structure. NEP89 quenched the two films, and PET-MAD relaxed them, and then, with every mass set to 25 u, melted the middle of the stack at 5000 K, held it at 3200 K for 4.5 ps, cooled it to 1400 K in 9 ps and then to 100 K, and relaxed it. r²SCAN at 500 eV (PAW, Γ point, dipole correction) then relaxed it for up to 12 steps, towards 0.12 eV/Å. Atoms tagged 0 stayed where the potentials put them, and those tagged 2 moved as one body. The undoped stacks' and crystalline oxides' values were calculated beforehand in the DFT code, with the same PAW files. A threshold shift is the vacuum step of a blank, which is the same stack with a layer of HfO₂, less this stack's.", "check_against_measurements": "This method missed its check: for six elements, differences between mean shifts were 0.32 V off, where 0.25 was allowed and predicting no change gives 0.44. That supports a large change's direction, and not its size. The other quantities are unchecked. Measured with Al alone, in other stacks: +40 mV for each 10¹⁴/cm² (Suarez-Segovia et al., IEEE Electron Device Letters), and +0.12 V for 0.56 nm of its oxide (Zheng et al., IEEE Transactions on Electron Devices, 2022). No measured shift was compared for Th.", "limits": "There is no silicon channel, gate metal or fixed charge, and the layer was put at the interface by hand. The potentials have no explicit long-range electrostatics. PET-MAD's energies favour large dipoles more than r²SCAN's do, so it probably exaggerates differences between layers. The slab's free faces can set its gap. The melt's height is fixed by an assumed volume for each oxide, which the added thickness mostly repeats.", "note": "This is one small glass. Its step scatters from glass to glass by 0.6 to 1.2 V, depending on the layer, so only the mean of many is a prediction. A state's shares are as the DFT code divides it among the atoms, and another division would give other shares.", "zero_of_the_shifts": "The blank only adds HfO₂ to HfO₂, which should shift nothing, yet its vacuum step lies 0.26 ± 0.05 V from that of the stack with no layer, for an unknown cause. So the zero of these shifts is unsure by about that much, and those from the blank were mostly more negative than the measured ones. This layer's mean shift is negative from the blank and positive from the stack with no layer, so the calculation doesn't show which way it moves a threshold.", "threshold_shift_of_all_cells_V": {"mean": -0.252, "standard_error": 0.064, "cells": 127, "mean_from_the_stack_with_no_layer": 0.019}, "r2SCAN": {"vacuum_step_hafnia_less_silica_eV": -1.924, "slab_gap_eV": 4.024, "highest_filled_state_shares": {"Si": 0.01, "O": 0.91, "Hf": 0.01, "Th": 0.06, "Al": 0.01}, "lowest_empty_state_shares": {"Si": 0.0, "O": 0.4, "Hf": 0.59, "Th": 0.01, "Al": 0.0}, "threshold_shift_V": 0.323, "largest_force_left_eV_per_angstrom": 0.076, "dopants": {"Al": {"effective_coordination_number": 4.47, "oxygen_bond_angstrom": 1.808, "share_of_its_oxygens_on_Si": 0.44, "share_of_its_oxygens_on_Hf": 0.22}, "Th": {"effective_coordination_number": 6.13, "oxygen_bond_angstrom": 2.379, "share_of_its_oxygens_on_Si": 0.38, "share_of_its_oxygens_on_Hf": 0.5}}, "Si_O_Si_bridges": 42, "oxygens_on_one_Si": 12, "O_O_bonds": 0}, "structure_from_the_learned_potentials": {"cell_angstrom": [10.5, 10.5, 29.0], "elements": "Si Si Si Si O Si O O O O O O O O Si O Si O O O O Si Si O Si O Si Si O Si O Si O O Si O O Si Si O Si O O O Si O Si O O O O O O O O Si O O O Si O O O O O O Si O O O Si O O O O Hf Hf Hf O O Hf O Hf O Hf O O Hf O O Hf Hf O O Hf Hf O O Hf Hf O O O O Hf O O Hf O Hf O O Hf O O O O O O O Hf O O O O Hf Hf O O O O O Hf Hf O O O O O O O O Hf Hf O O O O Th O Th Th O O Th O Th Th O Al O O Al O O O O", "tags": "10110101010010101001100110010000001010010001110011011111001011010101111012222222211112211112212111111122111221212121221211121121221112221212222211111111111111111111111", "positions_angstrom": [[5.999, 1.205, 10.423], [0.029, 0.477, 6.036], [5.56, 3.008, 16.46], [1.309, 0.983, 9.602], [0.359, 4.674, 5.396], [0.125, 4.416, 13.141], [9.82, 3.483, 7.418], [0.902, 3.384, 14.122], [0.684, 6.24, 7.606], [7.617, 8.962, 11.984], [0.181, 1.954, 5.384], [3.672, 9.9, 7.688], [0.145, 6.985, 10.222], [10.15, 7.222, 5.407], [4.817, 3.706, 9.346], [7.643, 7.976, 5.485], [10.401, 5.91, 9.014], [6.54, 6.491, 7.283], [8.519, 3.264, 5.116], [3.509, 9.359, 10.367], [10.245, 7.67, 12.862], [5.299, 6.483, 8.295], [2.772, 0.63, 7.086], [4.831, 1.218, 11.565], [8.39, 10.204, 11.308], [7.267, 3.893, 7.338], [9.726, 9.904, 8.556], [3.441, 2.082, 11.566], [4.418, 3.445, 7.787], [9.18, 8.419, 5.912], [9.658, 9.838, 5.236], [4.358, 3.107, 6.216], [4.987, 6.878, 5.204], [2.139, 1.494, 8.314], [9.998, 3.318, 10.4], [1.559, 10.446, 6.244], [4.617, 8.76, 12.737], [0.732, 6.16, 5.976], [6.57, 6.749, 5.695], [5.173, 7.97, 8.931], [3.713, 6.039, 5.867], [9.44, 8.628, 7.531], [3.912, 6.239, 7.471], [5.987, 2.639, 9.68], [4.475, 9.428, 9.064], [2.246, 7.608, 11.747], [8.556, 4.02, 8.293], [9.779, 0.637, 7.48], [7.371, 0.98, 11.202], [9.92, 3.443, 12.013], [2.232, 6.563, 5.474], [0.045, 1.894, 9.95], [5.335, 5.266, 9.399], [7.924, 9.013, 16.527], [8.513, 3.332, 9.741], [0.744, 7.003, 11.776], [7.074, 5.351, 5.045], [8.817, 5.601, 8.616], [9.681, 0.185, 12.138], [9.993, 3.36, 5.807], [0.39, 4.503, 9.727], [5.63, 0.037, 9.352], [3.708, 4.437, 5.519], [2.275, 8.065, 18.096], [3.584, 1.677, 6.128], [3.053, 2.097, 13.122], [7.146, 3.866, 5.713], [3.7, 3.366, 10.53], [0.712, 9.997, 9.285], [8.659, 9.858, 9.728], [3.191, 8.903, 11.906], [5.812, 2.971, 5.483], [1.84, 0.437, 15.478], [0.714, 6.716, 23.902], [7.718, 6.716, 23.895], [4.218, 0.097, 22.425], [5.967, 2.762, 23.525], [7.717, 0.099, 22.426], [5.967, 4.232, 22.133], [9.469, 6.761, 21.94], [9.466, 2.762, 23.532], [0.998, 4.877, 16.368], [4.303, 9.529, 18.329], [2.596, 5.577, 18.272], [2.026, 6.596, 16.51], [5.968, 6.76, 21.94], [9.468, 4.233, 22.141], [5.983, 1.629, 19.761], [4.168, 5.59, 20.27], [0.786, 5.965, 20.202], [7.803, 9.402, 18.496], [7.718, 5.347, 22.422], [7.713, 3.91, 23.953], [9.142, 0.551, 17.946], [0.717, 5.349, 22.428], [7.948, 4.496, 17.982], [0.027, 3.187, 19.845], [9.423, 2.155, 14.964], [0.678, 4.385, 18.437], [2.544, 1.507, 19.809], [9.631, 5.078, 14.289], [9.677, 3.477, 17.272], [2.464, 1.513, 21.943], [2.466, 9.485, 22.141], [9.386, 1.6, 19.774], [0.704, 0.561, 20.212], [4.242, 0.316, 20.211], [0.715, 0.1, 22.428], [5.969, 1.51, 21.942], [5.999, 6.829, 19.811], [2.463, 6.764, 21.944], [5.936, 5.324, 18.396], [4.217, 5.348, 22.424], [6.411, 10.245, 14.183], [4.219, 6.714, 23.898], [4.299, 2.861, 20.201], [9.466, 9.484, 22.136], [4.218, 3.907, 23.951], [7.615, 8.083, 20.031], [5.968, 9.482, 22.136], [4.126, 4.146, 18.656], [7.769, 5.954, 16.434], [7.168, 3.214, 16.52], [0.716, 1.467, 23.903], [7.748, 5.586, 20.217], [9.362, 6.95, 19.88], [2.467, 2.761, 23.528], [7.737, 0.352, 20.292], [7.716, 9.158, 23.953], [0.714, 9.159, 23.954], [9.796, 8.576, 18.766], [7.644, 2.817, 19.341], [2.637, 6.933, 19.823], [2.466, 8.012, 23.529], [4.218, 9.156, 23.952], [0.717, 3.91, 23.955], [6.091, 0.114, 18.323], [7.717, 1.467, 23.902], [5.951, 8.005, 18.09], [4.216, 1.465, 23.897], [2.467, 4.234, 22.139], [9.466, 1.513, 21.946], [5.967, 8.01, 23.525], [9.466, 8.011, 23.526], [2.329, 3.064, 18.517], [9.565, 5.72, 18.352], [2.598, 0.217, 18.24], [4.666, 4.353, 16.431], [5.723, 6.755, 16.135], [4.322, 9.405, 16.327], [0.672, 9.839, 17.145], [4.056, 0.201, 14.498], [6.82, 7.484, 14.224], [2.224, 1.204, 10.908], [7.875, 0.771, 15.636], [5.166, 2.486, 17.978], [0.629, 0.993, 13.604], [9.092, 7.552, 14.78], [2.411, 9.922, 12.908], [10.225, 3.751, 15.541], [3.606, 6.766, 15.477], [0.535, 7.811, 16.0], [6.35, 8.811, 13.138], [9.767, 10.014, 15.035], [0.992, 5.481, 12.324], [5.371, 1.823, 15.41], [4.252, 8.127, 19.91]]}, "structure_after_r2SCAN": {"cell_angstrom": [10.5, 10.5, 29.0], "elements": "Si Si Si Si O Si O O O O O O O O Si O Si O O O O Si Si O Si O Si Si O Si O Si O O Si O O Si Si O Si O O O Si O Si O O O O O O O O Si O O O Si O O O O O O Si O O O Si O O O O Hf Hf Hf O O Hf O Hf O Hf O O Hf O O Hf Hf O O Hf Hf O O Hf Hf O O O O Hf O O Hf O Hf O O Hf O O O O O O O Hf O O O O Hf Hf O O O O O Hf Hf O O O O O O O O Hf Hf O O O O Th O Th Th O O Th O Th Th O Al O O Al O O O O", "tags": "10110101010010101001100110010000001010010001110011011111001011010101111012222222211112211112212111111122111221212121221211121121221112221212222211111111111111111111111", "positions_angstrom": [[5.984, 1.201, 10.371], [0.029, 0.477, 6.036], [5.664, 3.128, 16.174], [1.282, 0.987, 9.582], [0.359, 4.674, 5.396], [0.206, 4.446, 13.03], [9.82, 3.483, 7.418], [1.017, 3.457, 14.014], [0.684, 6.24, 7.606], [7.68, 8.925, 11.886], [0.181, 1.954, 5.384], [3.672, 9.9, 7.688], [0.162, 7.018, 10.144], [10.15, 7.222, 5.407], [4.835, 3.722, 9.326], [7.643, 7.976, 5.485], [10.397, 5.907, 8.988], [6.54, 6.491, 7.283], [8.519, 3.264, 5.116], [3.468, 9.445, 10.279], [10.32, 7.708, 12.732], [5.299, 6.483, 8.295], [2.772, 0.63, 7.086], [4.777, 1.198, 11.473], [8.384, 10.217, 11.241], [7.267, 3.893, 7.338], [9.726, 9.904, 8.556], [3.43, 2.126, 11.504], [4.418, 3.445, 7.787], [9.18, 8.419, 5.912], [9.658, 9.838, 5.236], [4.358, 3.107, 6.216], [4.987, 6.878, 5.204], [2.139, 1.494, 8.314], [10.005, 3.307, 10.348], [1.559, 10.446, 6.244], [4.656, 8.77, 12.562], [0.732, 6.16, 5.976], [6.57, 6.749, 5.695], [5.168, 7.966, 8.941], [3.713, 6.039, 5.867], [9.44, 8.628, 7.531], [3.912, 6.239, 7.471], [5.993, 2.643, 9.658], [4.489, 9.432, 9.028], [2.313, 7.597, 11.628], [8.556, 4.02, 8.293], [9.779, 0.637, 7.48], [7.328, 0.966, 11.195], [10.01, 3.392, 11.964], [2.232, 6.563, 5.474], [-0.007, 1.885, 9.842], [5.361, 5.271, 9.395], [7.954, 9.116, 16.285], [8.499, 3.351, 9.75], [0.803, 7.022, 11.663], [7.074, 5.351, 5.045], [8.817, 5.601, 8.616], [9.678, 0.222, 12.03], [9.993, 3.36, 5.807], [0.388, 4.499, 9.69], [5.661, 0.027, 9.3], [3.708, 4.437, 5.519], [2.324, 8.192, 17.826], [3.584, 1.677, 6.128], [3.102, 2.156, 13.067], [7.146, 3.866, 5.713], [3.7, 3.398, 10.488], [0.702, 9.988, 9.3], [8.608, 9.892, 9.664], [3.211, 8.918, 11.799], [5.812, 2.971, 5.483], [1.93, 0.494, 15.266], [0.799, 6.875, 23.599], [7.802, 6.875, 23.592], [4.302, 0.256, 22.121], [6.051, 2.921, 23.222], [7.801, 0.258, 22.123], [6.051, 4.391, 21.829], [9.554, 6.92, 21.636], [9.55, 2.92, 23.228], [1.047, 4.983, 16.165], [4.402, 9.655, 18.082], [2.703, 5.717, 17.991], [2.072, 6.702, 16.245], [6.052, 6.919, 21.636], [9.552, 4.391, 21.837], [6.066, 1.774, 19.464], [4.249, 5.728, 19.982], [0.872, 6.077, 19.916], [7.873, 9.522, 18.25], [7.802, 5.506, 22.118], [7.797, 4.068, 23.649], [9.225, 0.664, 17.679], [0.802, 5.508, 22.124], [8.019, 4.645, 17.707], [0.239, 3.263, 19.633], [9.509, 2.241, 14.79], [0.782, 4.514, 18.222], [2.607, 1.654, 19.499], [9.687, 5.12, 14.133], [9.768, 3.546, 17.119], [2.548, 1.672, 21.639], [2.55, 9.644, 21.838], [9.467, 1.761, 19.458], [0.785, 0.649, 19.9], [4.331, 0.468, 19.934], [0.799, 0.258, 22.124], [6.053, 1.668, 21.638], [6.073, 6.952, 19.528], [2.548, 6.922, 21.64], [6.01, 5.445, 18.122], [4.301, 5.507, 22.12], [6.445, 10.26, 13.982], [4.303, 6.873, 23.594], [4.389, 3.007, 19.905], [9.55, 9.643, 21.832], [4.302, 4.066, 23.647], [7.696, 8.204, 19.772], [6.052, 9.64, 21.832], [4.212, 4.272, 18.36], [7.822, 6.086, 16.195], [7.267, 3.342, 16.257], [0.801, 1.626, 23.599], [7.829, 5.717, 19.925], [9.442, 7.077, 19.586], [2.551, 2.92, 23.224], [7.831, 0.489, 20.002], [7.8, 9.317, 23.649], [0.798, 9.318, 23.65], [9.858, 8.688, 18.484], [7.74, 2.955, 19.086], [2.719, 7.077, 19.53], [2.55, 8.171, 23.226], [4.302, 9.315, 23.648], [0.801, 4.068, 23.652], [6.181, 0.251, 18.04], [7.801, 1.625, 23.598], [6.024, 8.13, 17.86], [4.3, 1.624, 23.593], [2.551, 4.393, 21.835], [9.551, 1.671, 21.642], [6.052, 8.169, 23.222], [9.55, 8.169, 23.222], [2.432, 3.197, 18.194], [9.649, 5.835, 18.079], [2.721, 0.363, 17.96], [4.76, 4.466, 16.137], [5.73, 6.866, 15.893], [4.432, 9.427, 16.103], [0.758, 9.938, 16.916], [4.109, 0.28, 14.311], [6.827, 7.479, 14.028], [2.135, 1.299, 10.921], [7.922, 0.844, 15.378], [5.265, 2.608, 17.689], [0.674, 1.068, 13.434], [9.123, 7.614, 14.603], [2.443, 9.94, 12.793], [10.305, 3.808, 15.386], [3.618, 6.864, 15.179], [0.577, 7.913, 15.772], [6.362, 8.81, 12.973], [9.838, 10.124, 14.853], [1.044, 5.493, 12.175], [5.486, 1.922, 15.143], [4.317, 8.269, 19.656]]}, "run_times": ["melt and quench of 2 cells with the learned potential PET-MAD, 64 runs (167 atoms): 3,600 to 5,682 s each on 4 vCPUs (AMD EPYC).", "r²SCAN relaxation, 127 runs (167 atoms): 162 to 1,112 s each on 16 vCPUs (AMD EPYC, Intel Xeon).", "HSE06 single point, 4 runs (167 atoms): 688 to 862 s each on 16 vCPUs (AMD EPYC, Intel Xeon)."]}